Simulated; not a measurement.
{"material": "amorphous SiO₂/largely crystalline HfO₂ with an oxide layer of 75% In and 25% Mg", "family": "dipole layers between amorphous silica and largely crystalline hafnia", "design": {"dopant": "Mg", "codopant": "In", "share": 75}, "added_cations_1e14_per_cm2": {"In": 5.44, "Mg": 1.81}, "method": "Learned potentials made this structure. NEP89 quenched the two films, and PET-MAD relaxed them, and then, with every mass set to 25 u, melted the middle of the stack at 5000 K, held it at 3200 K for 4.5 ps, cooled it to 1400 K in 9 ps and then to 100 K, and relaxed it. r²SCAN at 500 eV (PAW, Γ point, dipole correction) then relaxed it for up to 12 steps, towards 0.12 eV/Å. Atoms tagged 0 stayed where the potentials put them, and those tagged 2 moved as one body. The undoped stacks' and crystalline oxides' values were calculated beforehand in the DFT code, with the same PAW files. A threshold shift is the vacuum step of a blank, which is the same stack with a layer of HfO₂, less this stack's.", "check_against_measurements": "This method missed its check: for six elements, differences between mean shifts were 0.32 V off, where 0.25 was allowed and predicting no change gives 0.44. That supports a large change's direction, and not its size. The other quantities are unchecked. No measured shift was compared for In.", "limits": "There is no silicon channel, gate metal or fixed charge, and the layer was put at the interface by hand. The potentials have no explicit long-range electrostatics. PET-MAD's energies favour large dipoles more than r²SCAN's do, so it probably exaggerates differences between layers. The slab's free faces can set its gap. The melt's height is fixed by an assumed volume for each oxide, which the added thickness mostly repeats.", "note": "This is one small glass. Its step scatters from glass to glass by 0.6 to 1.2 V, depending on the layer, so only the mean of many is a prediction. A state's shares are as the DFT code divides it among the atoms, and another division would give other shares.", "zero_of_the_shifts": "The blank only adds HfO₂ to HfO₂, which should shift nothing, yet its vacuum step lies 0.26 ± 0.05 V from that of the stack with no layer, for an unknown cause. So the zero of these shifts is unsure by about that much, and those from the blank were mostly more negative than the measured ones.", "threshold_shift_of_all_cells_V": {"mean": -0.276, "standard_error": 0.065, "cells": 128, "mean_from_the_stack_with_no_layer": -0.012}, "r2SCAN": {"vacuum_step_hafnia_less_silica_eV": -1.305, "slab_gap_eV": 2.848, "highest_filled_state_shares": {"O": 0.95, "Si": 0.0, "Hf": 0.05, "Mg": 0.0, "In": 0.0}, "lowest_empty_state_shares": {"O": 0.55, "Si": 0.03, "Hf": 0.04, "Mg": 0.01, "In": 0.37}, "threshold_shift_V": 0.029, "largest_force_left_eV_per_angstrom": 0.091, "dopants": {"In": {"effective_coordination_number": 4.57, "oxygen_bond_angstrom": 2.133, "share_of_its_oxygens_on_Si": 0.6, "share_of_its_oxygens_on_Hf": 0.55}, "Mg": {"effective_coordination_number": 4.64, "oxygen_bond_angstrom": 1.989, "share_of_its_oxygens_on_Si": 0.4, "share_of_its_oxygens_on_Hf": 0.7}}, "Si_O_Si_bridges": 39, "oxygens_on_one_Si": 18, "O_O_bonds": 0}, "structure_from_the_learned_potentials": {"cell_angstrom": [10.5, 10.5, 29.0], "elements": "O O O O O O Si O Si Si Si O O O O O Si Si Si O O O O O O Si Si Si O O O Si O O O O Si O O O O Si O O O O Si Si O O Si Si O O Si O O O O O Si Si Si Si O O O Si O O O Si O O Hf O O Hf Hf Hf O O O Hf O O O O Hf O O O Hf O O Hf O O O O Hf O Hf O O Hf O O O O O O Hf Hf Hf O Hf Hf O O O Hf Hf O Hf O O O Hf O Hf O O O O O O O O Hf Hf O O Hf Mg In O O O In Mg In O O O In O In O O In O O", "tags": "0100011001001011101011011001110111101000011011110111000011000001101010102222111211211221221221212221112212222111221111111222111212112121212222111111111111111111111", "positions_angstrom": [[2.609, 7.785, 8.508], [4.789, 5.494, 12.16], [5.663, 5.964, 8.725], [4.306, 8.141, 6.56], [8.296, 1.01, 6.397], [9.028, 8.57, 11.345], [10.314, 3.331, 12.273], [8.242, 5.737, 7.72], [5.286, 4.387, 8.659], [0.712, 5.711, 11.12], [10.488, 8.053, 6.674], [6.395, 3.799, 7.65], [2.063, 8.867, 15.218], [2.153, 3.563, 5.94], [5.472, 3.825, 10.183], [1.194, 9.672, 9.806], [9.71, 3.188, 15.778], [8.825, 5.439, 6.234], [1.287, 8.103, 9.387], [3.838, 4.085, 7.997], [4.743, 0.825, 10.541], [8.782, 1.91, 15.425], [0.274, 1.742, 6.23], [6.451, 3.554, 12.817], [7.857, 6.793, 12.8], [6.728, 1.001, 6.727], [0.624, 3.317, 6.474], [2.018, 10.136, 16.212], [7.464, 6.965, 10.075], [9.672, 0.523, 10.915], [6.477, 1.127, 8.355], [5.822, 0.184, 9.512], [9.098, 4.686, 15.374], [7.094, 10.178, 10.434], [4.055, 2.854, 12.092], [6.797, 8.0, 7.744], [0.749, 3.352, 9.597], [1.538, 8.068, 6.156], [9.853, 0.628, 8.425], [2.889, 5.972, 6.485], [6.051, 10.086, 6.303], [1.346, 7.438, 14.824], [1.303, 1.812, 9.7], [4.785, 4.361, 5.58], [3.22, 0.668, 15.673], [1.536, 4.677, 10.147], [4.425, 1.267, 12.058], [0.299, 0.522, 9.738], [9.567, 6.902, 5.936], [9.978, 3.307, 10.64], [8.448, 10.077, 11.352], [8.497, 7.049, 11.289], [9.976, 4.324, 5.904], [4.895, 9.647, 8.625], [7.15, 6.618, 8.538], [6.222, 2.207, 5.743], [1.185, 6.361, 16.081], [1.34, 7.18, 10.745], [7.487, 4.775, 5.471], [0.604, 3.731, 8.029], [3.409, 4.463, 6.463], [5.507, 8.925, 7.306], [6.265, 3.812, 6.029], [5.207, 4.006, 11.797], [0.66, 0.44, 16.378], [0.049, 7.833, 8.326], [0.733, 3.159, 15.252], [2.859, 7.511, 6.925], [9.631, 6.014, 10.851], [9.984, 9.557, 6.325], [5.724, 0.955, 13.002], [9.77, 0.587, 6.818], [8.923, 3.675, 21.515], [1.93, 8.926, 21.522], [7.174, 10.339, 22.0], [3.674, 1.28, 23.529], [2.031, 1.821, 18.532], [3.512, 6.192, 18.464], [0.091, 1.124, 18.235], [5.425, 2.427, 23.103], [10.238, 7.676, 14.648], [3.345, 3.784, 14.891], [3.679, 8.971, 23.48], [2.127, 8.798, 19.451], [2.415, 4.551, 17.737], [1.926, 6.204, 21.712], [7.176, 6.53, 23.524], [0.178, 4.939, 19.823], [7.175, 5.089, 21.999], [1.926, 3.676, 21.518], [8.141, 10.384, 12.942], [5.428, 3.673, 21.516], [3.675, 10.339, 22.003], [5.523, 10.302, 17.76], [8.925, 8.924, 21.518], [6.899, 1.118, 17.2], [0.177, 6.53, 23.526], [5.424, 0.952, 21.714], [7.176, 1.281, 23.525], [8.667, 0.236, 17.956], [8.949, 3.967, 19.216], [6.862, 10.457, 15.252], [8.924, 2.427, 23.1], [3.677, 3.722, 23.474], [3.696, 4.64, 19.889], [1.928, 7.675, 23.104], [1.926, 0.954, 21.714], [0.175, 1.282, 23.527], [3.677, 6.528, 23.525], [4.939, 2.358, 17.897], [7.145, 7.803, 18.797], [7.355, 2.592, 18.689], [0.175, 10.34, 22.003], [3.676, 5.089, 21.998], [9.676, 6.691, 16.505], [5.383, 4.956, 17.843], [5.428, 8.918, 19.295], [7.441, 1.721, 13.885], [3.864, 7.627, 19.868], [2.428, 6.74, 13.856], [4.878, 7.465, 17.537], [5.426, 7.676, 23.1], [1.926, 2.426, 23.102], [0.175, 8.972, 23.478], [5.667, 3.607, 19.378], [1.779, 7.113, 18.596], [3.741, 10.192, 19.875], [8.925, 0.951, 21.712], [1.704, 3.607, 19.398], [5.424, 8.924, 21.515], [6.67, 6.512, 17.277], [7.169, 4.834, 19.93], [5.426, 6.201, 21.71], [10.374, 2.454, 19.708], [7.173, 8.972, 23.475], [0.229, 9.998, 19.677], [7.176, 3.723, 23.476], [5.423, 8.344, 14.02], [0.172, 3.723, 23.473], [0.175, 5.091, 22.0], [8.926, 7.676, 23.103], [8.926, 6.203, 21.712], [7.822, 7.346, 15.818], [8.754, 9.119, 19.241], [1.868, 4.571, 15.884], [4.924, 3.696, 16.135], [5.924, 5.482, 15.202], [9.849, 3.077, 17.423], [7.065, 10.067, 19.952], [4.741, 10.213, 14.536], [3.727, 0.82, 18.168], [7.648, 4.985, 13.871], [3.292, 0.54, 12.975], [6.335, 2.355, 15.542], [9.725, 8.062, 17.868], [7.567, 8.663, 14.221], [8.461, 5.515, 17.768], [2.27, 2.163, 14.061], [2.534, 9.705, 17.682], [8.895, 3.172, 13.083], [4.46, 6.482, 13.889], [0.87, 2.191, 12.615], [0.53, 4.846, 12.522]]}, "structure_after_r2SCAN": {"cell_angstrom": [10.5, 10.5, 29.0], "elements": "O O O O O O Si O Si Si Si O O O O O Si Si Si O O O O O O Si Si Si O O O Si O O O O Si O O O O Si O O O O Si Si O O Si Si O O Si O O O O O Si Si Si Si O O O Si O O O Si O O Hf O O Hf Hf Hf O O O Hf O O O O Hf O O O Hf O O Hf O O O O Hf O Hf O O Hf O O O O O O Hf Hf Hf O Hf Hf O O O Hf Hf O Hf O O O Hf O Hf O O O O O O O O Hf Hf O O Hf Mg In O O O In Mg In O O O In O In O O In O O", "tags": "0100011001001011101011011001110111101000011011110111000011000001101010102222111211211221221221212221112212222111221111111222111212112121212222111111111111111111111", "positions_angstrom": [[2.609, 7.785, 8.508], [4.735, 5.6, 11.994], [5.663, 5.964, 8.725], [4.306, 8.141, 6.56], [8.296, 1.01, 6.397], [9.055, 8.665, 11.245], [10.286, 3.401, 12.197], [8.242, 5.737, 7.72], [5.286, 4.387, 8.659], [0.732, 5.765, 11.095], [10.488, 8.053, 6.674], [6.395, 3.799, 7.65], [2.018, 9.126, 14.932], [2.153, 3.563, 5.94], [5.494, 3.813, 10.156], [1.209, 9.708, 9.776], [9.66, 3.433, 15.555], [8.825, 5.439, 6.234], [1.29, 8.135, 9.373], [3.838, 4.085, 7.997], [4.701, 0.902, 10.439], [8.652, 2.176, 15.341], [0.274, 1.742, 6.23], [6.394, 3.68, 12.734], [7.819, 6.948, 12.704], [6.728, 1.001, 6.727], [0.624, 3.317, 6.474], [1.933, 10.389, 15.927], [7.474, 6.995, 10.05], [9.686, 0.612, 10.871], [6.477, 1.127, 8.355], [5.802, 0.202, 9.492], [9.065, 4.928, 15.143], [7.071, 10.212, 10.411], [3.984, 2.945, 12.0], [6.797, 8.0, 7.744], [0.772, 3.39, 9.586], [1.538, 8.068, 6.156], [9.853, 0.628, 8.425], [2.889, 5.972, 6.485], [6.051, 10.086, 6.303], [1.296, 7.706, 14.517], [1.328, 1.85, 9.687], [4.785, 4.361, 5.58], [3.175, 0.924, 15.476], [1.554, 4.723, 10.125], [4.373, 1.356, 11.943], [0.326, 0.564, 9.716], [9.567, 6.902, 5.936], [9.963, 3.39, 10.565], [8.46, 10.164, 11.271], [8.523, 7.145, 11.232], [9.976, 4.324, 5.904], [4.895, 9.647, 8.625], [7.15, 6.618, 8.538], [6.222, 2.207, 5.743], [1.162, 6.631, 15.777], [1.356, 7.233, 10.735], [7.487, 4.775, 5.471], [0.604, 3.731, 8.029], [3.409, 4.463, 6.463], [5.507, 8.925, 7.306], [6.265, 3.812, 6.029], [5.142, 4.093, 11.727], [0.586, 0.71, 16.059], [0.049, 7.833, 8.326], [0.658, 3.373, 14.98], [2.859, 7.511, 6.925], [9.651, 6.089, 10.845], [9.984, 9.557, 6.325], [5.698, 1.087, 12.857], [9.77, 0.587, 6.818], [8.862, 3.968, 21.188], [1.869, 9.219, 21.195], [7.112, 10.632, 21.674], [3.612, 1.573, 23.202], [1.984, 2.098, 18.223], [3.456, 6.469, 18.132], [0.053, 1.395, 17.959], [5.364, 2.72, 22.776], [10.185, 7.941, 14.369], [3.291, 4.006, 14.6], [3.617, 9.264, 23.153], [2.05, 9.041, 19.149], [2.402, 4.802, 17.376], [1.865, 6.497, 21.386], [7.115, 6.823, 23.198], [0.137, 5.221, 19.498], [7.114, 5.382, 21.672], [1.864, 3.969, 21.191], [8.142, 10.525, 12.837], [5.367, 3.966, 21.189], [3.613, 10.632, 21.677], [5.423, 10.54, 17.42], [8.864, 9.216, 21.192], [6.851, 1.371, 16.967], [0.115, 6.823, 23.2], [5.362, 1.245, 21.388], [7.114, 1.574, 23.198], [8.639, 0.51, 17.696], [8.906, 4.23, 18.937], [6.858, 10.648, 15.091], [8.863, 2.72, 22.773], [3.615, 4.014, 23.147], [3.62, 4.923, 19.568], [1.866, 7.968, 22.778], [1.864, 1.246, 21.387], [0.113, 1.574, 23.2], [3.616, 6.821, 23.198], [4.886, 2.597, 17.67], [7.091, 8.073, 18.535], [7.321, 2.878, 18.398], [0.114, 10.633, 21.676], [3.614, 5.382, 21.672], [9.67, 6.946, 16.27], [5.337, 5.202, 17.568], [5.356, 9.19, 18.975], [7.394, 1.89, 13.732], [3.795, 7.891, 19.545], [2.377, 7.001, 13.545], [4.845, 7.719, 17.228], [5.365, 7.969, 22.774], [1.864, 2.719, 22.776], [0.113, 9.265, 23.151], [5.621, 3.87, 19.094], [1.711, 7.358, 18.277], [3.672, 10.458, 19.55], [8.864, 1.244, 21.385], [1.658, 3.895, 19.063], [5.362, 9.217, 21.189], [6.646, 6.735, 17.063], [7.105, 5.13, 19.605], [5.365, 6.494, 21.383], [10.34, 2.708, 19.44], [7.111, 9.265, 23.148], [0.179, 10.27, 19.382], [7.114, 4.016, 23.15], [5.4, 8.548, 13.844], [0.111, 4.016, 23.147], [0.114, 5.384, 21.673], [8.865, 7.969, 22.777], [8.865, 6.496, 21.386], [7.8, 7.547, 15.61], [8.687, 9.401, 18.952], [1.798, 4.826, 15.526], [4.82, 3.924, 15.903], [5.837, 5.708, 14.991], [9.88, 3.386, 17.189], [6.982, 10.374, 19.611], [4.741, 10.397, 14.448], [3.649, 1.074, 17.839], [7.544, 5.158, 13.738], [3.255, 0.62, 12.846], [6.207, 2.542, 15.324], [9.682, 8.355, 17.584], [7.547, 8.846, 14.045], [8.46, 5.781, 17.51], [2.251, 2.32, 13.878], [2.422, 9.953, 17.397], [8.847, 3.28, 12.959], [4.416, 6.725, 13.633], [0.814, 2.221, 12.491], [0.551, 4.885, 12.48]]}, "run_times": ["melt and quench of 2 cells with the learned potential PET-MAD, 64 runs (163 atoms): 2,043 to 5,865 s each on 4 vCPUs (AMD EPYC, Intel Xeon).", "r²SCAN relaxation, 128 runs (163 atoms): 87 to 713 s each on 16 vCPUs (AMD EPYC, Intel Xeon).", "HSE06 single point, 4 runs (163 atoms): 634 to 851 s each on 16 vCPUs (AMD EPYC, Intel Xeon)."]}